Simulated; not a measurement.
{"formula": "Sr3P2F", "space_group": "C2/c", "property": "Bader charges", "method": {"name": "r²SCAN+rVV10, with Bader's analysis of the density", "program": "our DFT code", "known_error": "In our tests on over 100 crystals, our DFT code's and VASP's mean charges of an element differed by 0.01 e in the median, and by about 0.3 e at most, in perchlorates, where our DFT code's match a calculation with all the electrons."}, "notes": ["Sites are numbered by element in the order of the structure's list, and are given only where an element's atoms differ by 0.05 e or more.", "A Bader charge is not an oxidation state: in a salt it's usually smaller, and in an alloy it also counts how the atoms share the space.", "Our own script averages the atoms' charges, and gives any maximum of the density on a bond between two like atoms of a non-metal or metalloid to those atoms.", "The remaining notes are on the crystal's structure and ground state.", "The gap in r²SCAN+rVV10 is typically 20 to 30% too narrow, by our tests."], "structure": {"cell": {"a": 6.181, "b": 14.346, "c": 14.397, "beta": 100.33}, "sites": [["Sr", "4e", 0, 0.0017, 0.25], ["Sr", "4e", 0, 0.6168, 0.25], ["Sr", "8f", 0.1758, 0.3135, 0.3734], ["Sr", "8f", 0.2411, 0.0862, 0.013], ["P", "8f", 0.1418, 0.192, 0.8146], ["P", "8f", 0.2372, 0.1069, 0.4251], ["F", "8f", 0.2071, 0.4943, 0.3402]], "relaxed_in": "r²SCAN+rVV10", "starting_structure": "a calculated one from the Alexandria database"}, "values": {"mean_charges_e": {"Sr": 1.46, "P": -1.74, "F": -0.89}, "charges_of_unlike_sites_e": {"P1": -1.43, "P2": -2.06}, "mean_basin_volumes_Å3": {"Sr": 20.1, "P": 40.5, "F": 15.6}}, "ground_state": {"method": "r²SCAN+rVV10", "program": "our DFT code", "energy_above_hull_meV_per_atom": 86, "magnetic_order": "none"}, "run_times": {"this_property": ["Our DFT code, r²SCAN+rVV10 single point with Bader charges (24 atoms, 75 k-points): 27 s on 16 vCPUs (AMD EPYC)."]}}